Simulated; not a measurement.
{"formula": "Nb3Sb(PO4)6", "space_group": "Pc", "property": "orbital make-up of the electronic states", "method": {"name": "r²SCAN, with Löwdin's projections of the states", "program": "our DFT code", "known_error": "In our tests on 61 crystals, our DFT code and VASP agreed within 0.05 eV on a centre and 1 point on a share nine times in ten, but another choice of orbitals often changes a share by 10 to 60% of itself, and typically moves a centre by 0.1 eV, or by 0.3 for an early metal's d and 0.7 for a metal's p."}, "notes": ["Our DFT code projects the states on free atoms' orbitals, made orthogonal by Löwdin's method, and our own script averages over energy, so counts and shares are approximate.", "A shell's centre is the mean energy of the middle 80% of its filled states, over all its element's atoms, and its marks are the means around their 10% and 90% points. Its count includes its share of the bonds, so a formally empty shell has one too.", "What a shell has below the lowest energy that is counted, as in the 2s bands of N, O and F, is left out, so its count can be short.", "Energies are from the valence-band top, and states are counted down to −12 eV, or −17 for Sb 5s. A shell may have gaps between its marks, so its centre is a mean and needn't be a level. Weight in a distant band can pull a mark far out, and the centre too.", "The shares of the highest filled and the lowest empty state are means over any states that are degenerate with them. Those within 0.3 eV can differ, since a flatter band nearby can outweigh that state.", "The rest of the states lies in shells that aren't named, such as most elements' outer s, or in no orbital, as between the atoms. Most metals' empty p shells aren't projected on, so their neighbours' counts and shares take in part of that weight.", "These states are calculated without spin–orbit coupling, which would split Sb 5p.", "The remaining notes are on the crystal's structure and ground state.", "The gap in r²SCAN is typically 20 to 30% too narrow, by our tests."], "caution": "The crystal's structure or ground state is in some doubt; see the notes after the results.", "structure": {"cell": {"a": 8.658, "b": 8.936, "c": 14.926, "beta": 124.31}, "sites": [["Nb", "2a", 0, 0.2256, 0], ["Nb", "2a", 0.2252, 0.2089, 0.7304], ["Nb", "2a", 0.4997, 0.2787, 0.4984], ["Sb", "2a", 0.7313, 0.2773, 0.2354], ["P", "2a", 0.1272, 0.118, 0.4804], ["P", "2a", 0.3326, 0.363, 0.9717], ["P", "2a", 0.3773, 0.1402, 0.2588], ["P", "2a", 0.6195, 0.3426, 0.7623], ["P", "2a", 0.8225, 0.0017, 0.6031], ["P", "2a", 0.9066, 0.4877, 0.6142], ["O", "2a", -0.0212, 0.1182, 0.666], ["O", "2a", 0.0838, 0.3929, 0.6547], ["O", "2a", 0.1004, 0.0541, 0.9642], ["O", "2a", 0.1768, 0.3549, 0.9922], ["O", "2a", 0.2157, 0.1467, 0.6018], ["O", "2a", 0.1949, 0.1987, 0.1566], ["O", "2a", 0.2559, 0.282, 0.8628], ["O", "2a", 0.2751, 0.1656, 0.4587], ["O", "2a", 0.362, 0.4702, 0.4588], ["O", "2a", 0.3337, 0.0093, 0.7923], ["O", "2a", 0.4313, 0.2536, 0.3507], ["O", "2a", 0.47, 0.2852, 0.78], ["O", "2a", 0.512, 0.2908, 0.0597], ["O", "2a", 0.5302, 0.1232, 0.2404], ["O", "2a", 0.5652, 0.2941, 0.6489], ["O", "2a", 0.6374, 0.0882, 0.5367], ["O", "2a", 0.6343, 0.4921, 0.2774], ["O", "2a", 0.7313, 0.3872, 0.5439], ["O", "2a", 0.8023, 0.2578, 0.8469], ["O", "2a", 0.8299, 0.1011, 0.1849], ["O", "2a", 0.8483, 0.0819, 0.0218], ["O", "2a", 0.9101, 0.4419, 0.2063], ["O", "2a", 0.9016, 0.3942, 0.0362], ["O", "2a", 0.9475, 0.2012, 0.4116]], "relaxed_in": "r²SCAN", "starting_structure": "a calculated one from the Materials Project"}, "values": {"filled_shells": {"Nb 4d": {"electrons_per_atom": 2.5, "centre_eV": -5.96, "lower_mark_eV": -9.6, "upper_mark_eV": -3.1}, "Sb 5s": {"electrons_per_atom": 1.8, "centre_eV": -5.39, "lower_mark_eV": -10.7, "upper_mark_eV": -0.1}, "Sb 5p": {"electrons_per_atom": 1.2, "centre_eV": -5.98, "lower_mark_eV": -8.3, "upper_mark_eV": -2.7}, "P 3p": {"electrons_per_atom": 1.0, "centre_eV": -6.45, "lower_mark_eV": -8.4, "upper_mark_eV": -3.4}, "O 2p": {"electrons_per_atom": 5.0, "centre_eV": -4.25, "lower_mark_eV": -8.1, "upper_mark_eV": -1.9}}, "shares_within_0.3_eV_of_the_valence_band_top_percent": {"O 2p": 52, "Sb 5s": 33, "P 3p": 3, "Nb 4d": 2, "Sb 5p": 1, "the rest": 9}, "shares_within_0.3_eV_of_the_conduction_band_bottom_percent": {"Nb 4d": 69, "O 2p": 20, "P 3p": 4, "the rest": 6}, "shares_of_the_highest_filled_state_percent": {"O 2p": 55, "Sb 5s": 33, "P 3p": 2, "Sb 5p": 1, "Nb 4d": 1, "the rest": 8}, "shares_of_the_lowest_empty_state_percent": {"Nb 4d": 69, "O 2p": 17, "P 3p": 6, "the rest": 7}}, "ground_state": {"method": "r²SCAN", "program": "our DFT code", "energy_above_hull_meV_per_atom": 0, "magnetic_order": "none"}, "notes_on_the_results": {"notes": ["The remaining notes are on the crystal's structure and ground state.", "The crystal's relaxation moved far from the starting structure."]}, "run_times": {"this_property": ["Our DFT code, r²SCAN single point with density of states (68 atoms, 3×3×3 k-mesh, 245-point k-mesh for the density of states): 8.2 min on 16 vCPUs (AMD EPYC)."]}}